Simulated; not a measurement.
{"material": "amorphous SiO₂/largely crystalline HfO₂ with an oxide layer of 75% Dy and 25% Na", "family": "dipole layers between amorphous silica and largely crystalline hafnia", "design": {"dopant": "Na", "codopant": "Dy", "share": 75}, "added_cations_1e14_per_cm2": {"Dy": 5.44, "Na": 1.81}, "method": "Learned potentials made this structure. NEP89 quenched the two films, and PET-MAD relaxed them, and then, with every mass set to 25 u, melted the middle of the stack at 5000 K, held it at 3200 K for 4.5 ps, cooled it to 1400 K in 9 ps and then to 100 K, and relaxed it. r²SCAN in our DFT code at 500 eV (PAW, Γ point, dipole correction) then relaxed it for up to 12 steps, towards 0.12 eV/Å. Atoms tagged 0 stayed where the potentials put them, and those tagged 2 moved as one body. The undoped stacks' and crystalline oxides' values were calculated beforehand in our DFT code, with the same PAW files. A threshold shift is the vacuum step of a blank, which is the same stack with a layer of HfO₂, less this stack's. The learned potential is poor for open 4f shells, so it melted Y in place of Dy, and only the DFT relaxation tells the two apart. There Dy is trivalent, with its 4f electrons held in the core, so their levels are left out of the gap.", "check_against_measurements": "This method missed its check: for six elements, differences between mean shifts were 0.32 V off, where 0.25 was allowed and predicting no change gives 0.44. That supports a large change's direction, and not its size. The other quantities are unchecked. Measured with Dy alone, in other stacks: about −0.25 V from a 1 nm cap, of which an unknown share reached the interface (Van Elshocht et al., Journal of Vacuum Science and Technology B 27, 209, 2009). No measured shift was compared for Na.", "limits": "There is no silicon channel, gate metal or fixed charge, and the layer was put at the interface by hand. The potentials have no explicit long-range electrostatics. PET-MAD's energies favour large dipoles more than r²SCAN's do, so it probably exaggerates differences between layers. The slab's free faces can set its gap. The melt's height is fixed by an assumed volume for each oxide, which the added thickness mostly repeats.", "note": "This is one small glass. Its step scatters from glass to glass by 0.6 to 1.2 V, depending on the layer, so only the mean of many is a prediction. A state's shares are as our DFT code divides it among the atoms, and another division would give other shares.", "caution": "Some of these results are doubtful; see the notes after them.", "zero_of_the_shifts": "The blank only adds HfO₂ to HfO₂, which should shift nothing, yet its vacuum step lies 0.26 ± 0.05 V from that of the stack with no layer, for an unknown cause. So the zero of these shifts is unsure by about that much, and those from the blank were mostly more negative than the measured ones.", "threshold_shift_of_all_cells_V": {"mean": -0.84, "standard_error": 0.089, "cells": 127, "mean_from_the_stack_with_no_layer": -0.579}, "r2SCAN": {"vacuum_step_hafnia_less_silica_eV": -0.098, "slab_gap_eV": 4.214, "highest_filled_state_shares": {"O": 0.96, "Si": 0.0, "Hf": 0.04, "Na": 0.0, "Dy": 0.0}, "lowest_empty_state_shares": {"O": 0.68, "Si": 0.22, "Hf": 0.01, "Na": 0.06, "Dy": 0.02}, "threshold_shift_V": -1.402, "largest_force_left_eV_per_angstrom": 0.164, "dopants": {"Dy": {"effective_coordination_number": 5.65, "oxygen_bond_angstrom": 2.301, "share_of_its_oxygens_on_Si": 0.62, "share_of_its_oxygens_on_Hf": 0.54}, "Na": {"effective_coordination_number": 4.06, "oxygen_bond_angstrom": 2.452, "share_of_its_oxygens_on_Si": 1.0, "share_of_its_oxygens_on_Hf": 0.0}}, "Si_O_Si_bridges": 40, "oxygens_on_one_Si": 16, "O_O_bonds": 0}, "structure_from_the_learned_potentials": {"cell_angstrom": [10.5, 10.5, 29.0], "elements": "O Si O O O O Si O O O Si O O O Si O O Si O Si O Si O O O Si O Si Si O Si Si O O O O Si O O O O O Si O O O O O Si Si Si Si O O O O O O O O Si O O Si Si Si O O Si O Si O O Hf O Hf Hf Hf Hf O Hf O Hf Hf O O Hf O Hf O Hf O Hf O O Hf O O O Hf O Hf O O O O O O O O O O Hf O O O O O O O O O O O Hf Hf Hf O Hf O O Hf O O O O Hf O Hf O Hf O O O Na O O Dy O O Na Dy O O Dy Dy O O Dy Dy O O", "tags": "010100001001101001000101011101000010001111011110110101011011111010010011112211221221121212112222111112212221122121222111122212211112121112222121111111111111111111", "positions_angstrom": [[2.121, 7.28, 5.233], [6.409, 8.632, 9.968], [10.264, 1.556, 7.968], [6.79, 6.362, 16.918], [2.691, 8.242, 7.722], [8.355, 8.876, 6.788], [4.831, 10.38, 6.117], [0.05, 10.174, 6.007], [7.547, 2.839, 10.452], [6.27, 8.581, 8.355], [0.687, 0.964, 6.744], [3.646, 0.043, 12.391], [1.313, 2.606, 10.014], [10.127, 7.461, 5.604], [2.577, 7.732, 14.051], [0.096, 8.623, 8.02], [5.405, 4.219, 6.383], [5.193, 5.812, 10.196], [1.073, 3.748, 7.573], [0.381, 2.865, 8.727], [3.674, 9.359, 5.538], [8.851, 3.8, 10.64], [3.021, 3.514, 5.71], [7.223, 8.431, 15.293], [0.8, 4.905, 5.249], [6.237, 3.064, 11.464], [6.796, 2.994, 12.934], [7.172, 4.78, 17.101], [0.868, 6.426, 5.817], [5.601, 4.503, 11.036], [1.425, 3.586, 5.998], [3.498, 0.993, 8.339], [4.831, 1.484, 5.643], [4.603, 10.494, 7.709], [9.374, 7.574, 11.941], [6.742, 6.724, 6.626], [9.913, 8.779, 6.558], [4.023, 2.496, 7.941], [3.312, 0.631, 9.882], [1.486, 4.838, 11.369], [9.796, 5.473, 13.433], [8.513, 5.289, 11.072], [6.857, 8.356, 6.87], [3.655, 6.126, 10.568], [2.199, 7.162, 12.521], [9.586, 3.716, 9.198], [6.059, 7.153, 10.534], [1.055, 6.288, 7.435], [2.159, 6.301, 11.124], [8.705, 6.153, 12.479], [1.317, 7.613, 8.325], [7.332, 9.7, 14.289], [0.813, 2.128, 5.594], [1.814, 9.181, 14.26], [2.126, 0.716, 7.487], [7.956, 9.113, 10.284], [5.225, 1.856, 11.108], [6.137, 9.443, 5.874], [9.823, 10.235, 11.913], [1.429, 7.243, 9.933], [4.438, 0.445, 11.081], [9.89, 3.098, 11.694], [1.535, 2.337, 12.733], [5.452, 5.758, 6.996], [8.743, 9.044, 11.762], [3.242, 7.932, 6.205], [4.287, 6.706, 6.389], [5.444, 9.767, 10.568], [4.372, 2.923, 6.398], [5.309, 5.519, 8.603], [1.047, 3.253, 11.538], [7.284, 6.309, 13.184], [6.617, 9.438, 17.898], [9.2, 3.558, 19.523], [2.504, 3.405, 21.746], [4.254, 4.819, 22.232], [8.012, 7.978, 17.159], [0.478, 2.238, 16.802], [4.254, 10.067, 22.245], [6.008, 5.931, 21.952], [6.079, 8.54, 19.643], [9.502, 3.402, 21.75], [0.754, 4.817, 22.232], [2.567, 7.502, 19.583], [0.635, 4.221, 19.946], [2.503, 0.679, 21.949], [9.78, 8.656, 19.733], [4.252, 8.693, 23.717], [2.775, 0.232, 18.973], [7.75, 3.444, 23.704], [4.685, 2.139, 17.08], [9.711, 7.245, 16.361], [9.504, 2.151, 23.334], [2.503, 8.653, 21.762], [4.25, 3.447, 23.703], [0.755, 10.065, 22.245], [9.649, 2.661, 15.232], [9.396, 9.538, 17.816], [3.611, 0.45, 17.134], [2.717, 5.299, 16.502], [4.253, 9.89, 20.069], [7.756, 4.817, 22.235], [0.753, 6.251, 23.763], [7.57, 2.124, 19.676], [4.254, 1.008, 23.762], [6.001, 3.407, 21.748], [6.001, 8.655, 21.762], [0.898, 0.63, 15.755], [7.627, 4.614, 20.167], [0.754, 1.007, 23.764], [0.756, 3.446, 23.702], [5.972, 3.983, 17.836], [2.504, 7.398, 23.341], [4.262, 4.548, 20.174], [7.759, 6.251, 23.765], [9.504, 0.674, 21.954], [6.006, 0.68, 21.951], [0.565, 7.228, 19.78], [6.677, 1.532, 17.072], [4.68, 2.1, 15.154], [0.825, 10.002, 20.101], [9.505, 5.929, 21.947], [9.502, 8.651, 21.76], [4.254, 6.252, 23.761], [5.898, 3.334, 19.756], [7.752, 10.065, 22.247], [6.004, 2.155, 23.332], [7.826, 9.975, 20.142], [2.568, 3.718, 19.377], [7.953, 7.576, 19.187], [4.323, 2.063, 19.29], [2.505, 2.156, 23.331], [3.27, 3.566, 17.423], [2.502, 5.932, 21.947], [4.298, 5.358, 15.45], [2.218, 8.849, 18.122], [7.897, 0.599, 18.374], [7.754, 1.006, 23.767], [9.505, 7.398, 23.341], [0.754, 8.693, 23.717], [6.006, 7.4, 23.343], [4.588, 7.316, 19.496], [7.749, 8.691, 23.718], [1.921, 6.895, 15.324], [8.558, 0.782, 9.706], [4.153, 8.057, 14.259], [7.49, 9.185, 12.771], [7.048, 2.153, 14.862], [7.361, 4.339, 15.55], [2.511, 5.796, 18.466], [1.597, 9.504, 11.686], [10.378, 1.182, 13.744], [9.52, 1.959, 18.129], [1.672, 1.937, 18.639], [0.789, 8.813, 16.32], [9.65, 5.008, 15.446], [8.672, 4.569, 17.751], [6.003, 0.076, 14.376], [3.88, 0.068, 14.544], [5.879, 6.59, 14.727], [8.52, 0.252, 14.633], [1.011, 4.165, 16.313]]}, "structure_after_r2SCAN": {"cell_angstrom": [10.5, 10.5, 29.0], "elements": "O Si O O O O Si O O O Si O O O Si O O Si O Si O Si O O O Si O Si Si O Si Si O O O O Si O O O O O Si O O O O O Si Si Si Si O O O O O O O O Si O O Si Si Si O O Si O Si O O Hf O Hf Hf Hf Hf O Hf O Hf Hf O O Hf O Hf O Hf O Hf O O Hf O O O Hf O Hf O O O O O O O O O O Hf O O O O O O O O O O O Hf Hf Hf O Hf O O Hf O O O O Hf O Hf O Hf O O O Na O O Dy O O Na Dy O O Dy Dy O O Dy Dy O O", "tags": "010100001001101001000101011101000010001111011110110101011011111010010011112211221221121212112222111112212221122121222111122212211112121112222121111111111111111111", "positions_angstrom": [[2.121, 7.28, 5.233], [6.378, 8.651, 9.959], [10.264, 1.556, 7.968], [6.428, 6.534, 16.672], [2.691, 8.242, 7.722], [8.355, 8.876, 6.788], [4.831, 10.38, 6.117], [0.05, 10.174, 6.007], [7.502, 2.966, 10.248], [6.27, 8.581, 8.355], [0.687, 0.964, 6.744], [3.556, 0.15, 12.311], [1.272, 2.594, 10.033], [10.127, 7.461, 5.604], [2.37, 7.962, 13.948], [0.096, 8.623, 8.02], [5.405, 4.219, 6.383], [5.158, 5.849, 10.186], [1.073, 3.748, 7.573], [0.381, 2.865, 8.727], [3.674, 9.359, 5.538], [8.814, 3.894, 10.547], [3.021, 3.514, 5.71], [6.778, 8.569, 15.092], [0.8, 4.905, 5.249], [6.24, 3.091, 11.325], [6.922, 3.001, 12.737], [6.772, 4.95, 16.879], [0.868, 6.426, 5.817], [5.533, 4.534, 11.035], [1.425, 3.586, 5.998], [3.498, 0.993, 8.339], [4.831, 1.484, 5.643], [4.603, 10.494, 7.709], [9.374, 7.692, 11.849], [6.742, 6.724, 6.626], [9.913, 8.779, 6.558], [4.023, 2.496, 7.941], [3.274, 0.642, 9.862], [1.492, 4.868, 11.301], [10.0, 5.536, 13.212], [8.483, 5.389, 10.992], [6.857, 8.356, 6.87], [3.638, 6.21, 10.578], [2.091, 7.262, 12.464], [9.613, 3.784, 9.143], [6.06, 7.166, 10.545], [1.055, 6.288, 7.435], [2.122, 6.359, 11.112], [8.818, 6.233, 12.391], [1.317, 7.613, 8.325], [7.104, 9.806, 14.107], [0.813, 2.128, 5.594], [1.621, 9.43, 14.054], [2.126, 0.716, 7.487], [7.919, 9.167, 10.198], [5.258, 1.854, 10.983], [6.137, 9.443, 5.874], [9.685, 10.389, 11.795], [1.397, 7.256, 9.91], [4.418, 0.472, 11.041], [9.818, 3.166, 11.621], [1.424, 2.405, 12.74], [5.452, 5.758, 6.996], [8.685, 9.132, 11.672], [3.242, 7.932, 6.205], [4.287, 6.706, 6.389], [5.37, 9.748, 10.551], [4.372, 2.923, 6.398], [5.309, 5.519, 8.603], [0.992, 3.318, 11.526], [7.543, 6.308, 13.373], [6.219, 9.639, 17.645], [8.775, 3.755, 19.292], [2.073, 3.622, 21.487], [3.824, 5.036, 21.973], [7.635, 8.178, 16.931], [0.09, 2.521, 16.599], [3.823, 10.283, 21.986], [5.578, 6.148, 21.693], [5.675, 8.727, 19.385], [9.072, 3.618, 21.491], [0.323, 5.034, 21.973], [2.183, 7.857, 19.339], [0.207, 4.444, 19.689], [2.073, 0.896, 21.69], [9.392, 8.85, 19.492], [3.822, 8.91, 23.458], [2.489, 0.543, 18.615], [7.319, 3.661, 23.446], [4.346, 2.479, 16.754], [9.318, 7.472, 16.073], [9.074, 2.368, 23.075], [2.072, 8.87, 21.503], [3.82, 3.664, 23.444], [0.324, 10.282, 21.986], [9.231, 2.859, 15.007], [8.998, 9.729, 17.578], [3.309, 0.735, 16.789], [2.301, 5.548, 16.279], [3.803, 10.068, 19.796], [7.325, 5.034, 21.976], [0.323, 6.468, 23.504], [7.172, 2.315, 19.457], [3.824, 1.225, 23.503], [5.57, 3.624, 21.489], [5.571, 8.871, 21.503], [0.532, 0.889, 15.595], [7.194, 4.811, 19.903], [0.324, 1.224, 23.505], [0.326, 3.662, 23.444], [5.546, 4.191, 17.606], [2.074, 7.615, 23.082], [3.853, 4.723, 19.915], [7.329, 6.468, 23.507], [9.073, 0.891, 21.695], [5.575, 0.896, 21.693], [0.199, 7.446, 19.496], [6.313, 1.745, 16.872], [4.484, 2.31, 14.853], [0.372, 10.195, 19.859], [9.075, 6.146, 21.689], [9.071, 8.868, 21.502], [3.823, 6.469, 23.502], [5.484, 3.498, 19.519], [7.322, 10.282, 21.988], [5.574, 2.372, 23.074], [7.398, 10.174, 19.893], [2.132, 4.012, 19.117], [7.532, 7.763, 18.94], [3.952, 2.221, 18.969], [2.074, 2.372, 23.072], [2.826, 3.78, 17.143], [2.072, 6.148, 21.688], [3.912, 5.575, 15.23], [1.846, 9.151, 17.82], [7.518, 0.792, 18.153], [7.324, 1.223, 23.508], [9.075, 7.614, 23.082], [0.324, 8.909, 23.458], [5.575, 7.617, 23.084], [4.176, 7.521, 19.219], [7.319, 8.908, 23.46], [1.607, 7.223, 15.21], [8.575, 0.853, 9.693], [3.949, 8.247, 14.176], [7.398, 9.198, 12.642], [6.877, 2.256, 14.727], [6.892, 4.479, 15.332], [2.121, 6.051, 18.236], [1.517, 9.829, 11.625], [10.103, 1.381, 13.6], [9.131, 2.159, 17.902], [1.285, 2.185, 18.384], [0.403, 9.079, 16.068], [9.173, 5.264, 15.146], [8.266, 4.736, 17.5], [5.845, 0.281, 14.052], [3.719, 0.214, 14.448], [5.632, 6.643, 14.522], [8.34, 0.26, 14.554], [0.551, 4.462, 16.085]]}, "notes_on_the_results": {"known_limit": "Where our DFT code holds a lanthanide's 4f shell in the core, it uses pslibrary's PAW files with an added f projector. That projector was set by agreement with VASP, so a repeat in VASP isn't wholly independent. "}, "run_times": ["melt and quench of 2 cells with the learned potential PET-MAD, 64 runs (162 atoms): 2,286 to 7,151 s each on 4 vCPUs (AMD EPYC, Intel Xeon).", "r²SCAN relaxation in our DFT code, 127 runs (162 atoms): 120 to 1,140 s each on 16 vCPUs (AMD EPYC, Intel Xeon).", "HSE06 single point in our DFT code, 4 runs (162 atoms): 818 to 1,476 s each on 16 vCPUs (Intel Xeon)."]}